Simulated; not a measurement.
{"formula": "RbPuGe2Cl8", "space_group": "P-1", "property": "magnetic ground state among collinear orders", "method": {"name": "r²SCAN+U (U = 1 eV on Pu)", "program": "dft", "known_error": "Our tests don't give its error for the magnetic order of a compound of Np or Pu, and it can choose the wrong order, or give one to a crystal that really has none."}, "notes": ["The moments are spins alone, and a site's is that within a sphere whose radius is about 0.4 of its atom's shortest bond.", "The values with spin–orbit coupling rest on a further run, with no atom moved and the spins started along c. All the others leave it out. A small change in an actinide's spin doesn't show that the coupling matters little.", "The moments on plutonium are the spins alone, without the orbital moment, which opposes the spin and is usually as large or larger. The real moments on plutonium, and their order, may be quite different, or they may vanish. With five 5f electrons plutonium's real moment is about 1 μB at most, and with six it is zero, so a larger spin here doesn't mean a larger real moment.", "With spin–orbit coupling a gap in r²SCAN+U is usually too narrow, so it needn't be nearer the real one than the gap without."], "caution": "Some of these results are doubtful; see the notes after them.", "values": {"magnetic_order": "ferromagnetic", "kind_of_order_is_decided_in_this_method": false, "net_moment_μB_per_formula_unit": 5.0, "magnetisation_T": 0.15, "site_moments_μB": {"Pu": 4.7}, "with_spin_orbit": {"sizes_of_spin_moments_μB": {"Pu": 4.53}, "net_spin_moment_μB_per_formula_unit": 4.85}, "without_it_on_the_same_k_points": {"sizes_of_spin_moments_μB": {"Pu": 4.7}, "net_spin_moment_μB_per_formula_unit": 5.0}, "list_of_orders": [{"order": "parallel spins", "energy_meV_per_magnetic_atom": 0}, {"order": "spins opposed in none of the Pu–Pu pairs at 6.09 Å, none at 6.90 Å and all at 9.35 Å", "energy_meV_per_magnetic_atom": 0.1}, {"order": "spins opposed in all of the Pu–Pu pairs at 6.09 Å, all at 6.90 Å and none at 9.35 Å", "energy_meV_per_magnetic_atom": 0.1}, {"order": "spins opposed in all of the Pu–Pu pairs at 6.09 Å, all at 6.90 Å and all at 9.35 Å", "energy_meV_per_magnetic_atom": 0.1}]}, "structure": {"cell": {"a": 6.086, "b": 6.897, "c": 9.35, "alpha": 84, "beta": 88.82, "gamma": 87.02}, "sites": [["Rb", "1a", 0, 0, 0], ["Pu", "1b", 0, 0, 0.5], ["Ge", "2i", 0.4796, 0.4624, 0.2642], ["Cl", "2i", 0.2248, 0.8219, 0.2976], ["Cl", "2i", 0.2532, 0.3326, 0.4615], ["Cl", "2i", 0.2813, 0.862, 0.7185], ["Cl", "2i", 0.2595, 0.3828, 0.0882]], "relaxed_in": "r²SCAN+U (U = 1 eV on Pu)", "starting_structure": "a calculated one from the Alexandria database"}, "ground_state": {"method": "r²SCAN+U", "program": "dft", "energy_above_hull_meV_per_atom": 67}, "notes_on_the_results": {"notes": ["By their coarse meshes of k-points, the list's energies can be several meV off.", "The lowest orders that were compared lie within 1 meV per magnetic atom of each other, so in this method the crystal would order only below about 10 K, if at all, unless other pairs of spins couple more strongly.", "The magnetic order is undecided, since the lowest states are too close to rank with confidence. One of them has opposed spins and no net moment, and the values are for another.", "This is the lowest state found from eight collinear starts. The list's distances and energies, per Pu, are from rougher runs with fewer k-points, on the structure relaxed from parallel spins. With the full k-points, and relaxed only where that promised a gain, the best other state lies within 0.1 meV per Pu of it. The list leaves out further states, from +0.3 up.", "The electrons with a U may settle in several states, and this is the lowest that a search found in this cell."]}}